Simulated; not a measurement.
{"step": "CH3N(CH)CH3* → CH3N(C)CH3* + H*", "face": "RhAl(110)", "about": "Part of a network of reactions for the thermal atomic layer deposition of RhAl on itself. The slab was cut from the crystal at rev-vdW-DF2's lattice (a = 2.990 Å), and is 6.4 Å thick, with its lowest 50% of atoms held and Al and Rh outermost. In rev-vdW-DF2 it had the lowest surface energy of 8 endings of 5 low-index faces that aren't polar, each in its smallest cell, at chemical potentials midway between those of the film's equilibria with its two neighbouring solids. In rev-vdW-DF2's tests of this slab with Cl, CO and an adatom, a finer k-mesh than the energies' moved an energy of adsorption by up to 0.04 eV (2.3%), a wider cell (where the site was the same) by 0.009 eV (0.5%), and more held layers by 0.06 eV (3.7%), where the percentages are of those energies' mean size.", "method": "Plane-wave PAW DFT in our DFT code. rev-vdW-DF2 made the structures and vibrations, from starts that learned potentials proposed, and r²SCAN+rVV10, optB88-vdW and RPBE are single points on those structures. optB88-vdW is close kin to rev-vdW-DF2, so their agreement shows little, and RPBE has no dispersion, so it binds large fragments too weakly. A star marks what is adsorbed. Each fragment is alone in its cell on a clean face, where a film that grows is crowded and rough. Energies are electronic, with no zero-point energy unless they say so. The slab is Al32Rh32, with its lowest 32 atoms held, in a cell of 1.01 nm² by 25 Å, with a dipole correction. Its k-mesh is 2×2 shifted for structures and 3×3 for energies, which are extrapolated from a Gaussian smearing of 0.2 eV. Each energy had a search for lower electronic states. rev-vdW-DF2's also tested for a magnet, and the other methods have spin only where it found one. Wavenumbers are with the slab held still, so by the reduced mass the stretch of a bond to one of its atoms is too low, by up to about half where that atom is much the lighter. Reactants and products are each at their lowest found, and apart, from runs that aren't among those timed here. Atoms count as bonded within 1.22 times the sum of their covalent radii plus 0.1 Å, and hollows of different stacking aren't told apart.", "search": "The learned potential PET-MAD began 18 scans and 40 guesses with the bonds half made, and refined the lowest, which it also tried at 24 other places. Another learned potential climbed from 32 copies of the lowest tops. DFT tried 3 of the lowest paths, and a lower one may exist. Moves between sites and conformers are taken to be faster than the step. One calculator jumped between all these structures, which is the likely cause of any warning on its trajectory's energy.", "known_errors": ["Against 15 barriers of small molecules on Ru, Rh, Ir and NiAl, derived from measurements (three are those of functionals that match molecular beams, one of them RPBE), the mean absolute error was 0.41 eV (46% of the mean size) in rev-vdW-DF2, 0.50 (55%) in r²SCAN+rVV10, 0.35 (39%) in optB88-vdW and 0.16 (18%) in RPBE. On average rev-vdW-DF2 put the 7 from the gas 0.56 eV (77%) too low, the 5 splittings on the surface 0.29 eV (31%) too low and the 3 recombinations 0.28 eV (22%) too high. In rev-vdW-DF2, 29 differences between them of over 0.2 eV (0.87 on average) were 58% off, and 86% had the right sign. So rev-vdW-DF2 missed our pass mark (0.2 eV and 25%, with differences under 50% off and 85% right in sign). RPBE met it. Trends between faces are barely tested. No measured case had a halogen, a precursor or a large ligand, or was on Mo or a silicide.", "A random 162 steps were searched again on PET-MAD alone, about three times as hard and from another seed. In rev-vdW-DF2 its top was over 0.1 eV lower (about 14% of a typical barrier) in 24, and that much higher in 11. Only 10 of the lower ones were converged saddles that lead to the products, and those were at most 0.5 eV lower.", "As a test of the program alone, VASP made r²SCAN+rVV10 single points on the same structures for 1099 steps of smaller fragments without spin. Its barriers differed from our DFT code's by a mean 0.004 eV (0.6% of their mean size), and by at most 0.03."], "outcome": "The top is a saddle that was converged on DFT's forces, with a negative curvature along its mode. DFT relaxations from its two sides gave the structures before and after it. Those could stop at 0.05 eV/Å, so either may be a shelf and no true minimum.", "top_above_the_reactants_eV": {"rev-vdW-DF2": 0.45, "r²SCAN+rVV10": 0.42, "optB88-vdW": 0.56, "RPBE": 0.6, "range": "0.18 eV, 35% of their mean size (0.14 eV without RPBE)"}, "reaction_energy_eV": {"rev-vdW-DF2": -0.45, "r²SCAN+rVV10": -0.5, "optB88-vdW": -0.34, "RPBE": -0.33, "range": "0.17 eV, 42% of their mean size (0.16 eV without RPBE)", "signs": "agree"}, "rates": {"about": "By transition-state theory, at kT/h over the highest in free energy of the top and the two sides, with no tunnelling, diffusion or count of equivalent paths. Where two fragments meet, a constant is per site, and is to be multiplied by both coverages. The adsorbate's atoms vibrate harmonically on a rigid slab, with imaginary modes and those under 50 cm⁻¹ raised to that, which understates the entropy of what is loosely bound.", "°C": [200, 300, 400], "forward": {"rev-vdW-DF2_zero_point_change_to_the_top_eV": -0.14, "rev-vdW-DF2_prefactor_over_the_top_at_300_°C_per_s": "3.6e+12", "log10_rate_constant_per_s": {"rev-vdW-DF2": [9.3, 9.9, 10.4], "r²SCAN+rVV10": [9.6, 10.2, 10.6], "optB88-vdW": [8.1, 8.9, 9.5], "RPBE": [7.6, 8.6, 9.2], "range": [2.0, 1.6, 1.4], "range_without_RPBE": [1.5, 1.3, 1.1]}}, "backward": {"rev-vdW-DF2_zero_point_change_to_the_top_eV": 0.01, "rev-vdW-DF2_prefactor_over_the_top_at_300_°C_per_s": "5.5e+12", "log10_rate_constant_per_s": {"rev-vdW-DF2": [3.1, 4.8, 6.0], "r²SCAN+rVV10": [2.8, 4.6, 5.8], "optB88-vdW": [3.0, 4.7, 6.0], "RPBE": [2.7, 4.5, 5.7], "range": [0.4, 0.3, 0.3], "range_without_RPBE": [0.3, 0.2, 0.2]}}}, "in_rev-vdW-DF2": {"apart": {"CH3N(CH)CH3*": "C to 1 Rh", "CH3N(C)CH3*": "C to 2 Rh", "H*": "H to 1 Al and 2 Rh"}, "along_the_path": {"before": {"eV_against_the_top_on_the_structures_mesh": -0.52, "parting_C1–H2_Å": 1.1, "bonded": "C to 1 Rh"}, "top": {"eV_against_the_top_on_the_structures_mesh": 0.0, "parting_C1–H2_Å": 1.46, "bonded": "C to 1 Al and 2 Rh; H to 1 Rh"}, "after": {"eV_against_the_top_on_the_structures_mesh": -0.82, "parting_C1–H2_Å": 3.07, "bonded": "C to 2 Rh; H to 2 Rh"}}, "at_the_top": {"bonds_to_the_slab_Å": {"C1–Rh(s)": [2.01, 2.1], "C1–Al(s)": [2.52], "H2–Rh(s)": [1.66]}, "own_bonds_Å": {"C1–N3": 1.33, "N3–C4": 1.47, "N3–C8": 1.47}, "bader_charge_e": -0.16, "bader_charges_e": {"C1": 0.14, "N3": -1.11, "C4": 0.31, "C8": 0.32}, "work_function_eV": {"clean": 5.05, "with_it": 3.77}, "d_band_centre_of_the_bonded_atoms_when_clean_eV": -1.61, "largest_move_of_a_slab_atom_Å": 0.19, "wavenumbers_cm-1": "611i 43 84 110 127 138 230 260 280 432 498 555 657 860 1018 1063 1117 1124 1183 1362 1383 1417 1424 1433 1439 1491 1853 2925 2931 2992 2997 3045 3048", "structure_Å": "C1 0.00 0.00 1.45; H2 -0.16 -1.45 1.56; N3 -0.29 0.32 2.71; C4 0.22 1.55 3.31; H5 0.56 1.34 4.34; H6 -0.57 2.31 3.35; H7 1.06 1.93 2.70; C8 -1.26 -0.40 3.53; H9 -0.84 -0.57 4.53; H10 -1.51 -1.36 3.06; H11 -2.18 0.20 3.63; Al(s) -1.66 1.12 -0.08; Rh(s) 0.98 0.89 -0.06; Rh(s) -0.67 -1.35 -0.01"}}, "run_times": ["a search for a fragment's poses with the learned potential PET-MAD (75 atoms): 377 s on 16 vCPUs (AMD EPYC).", "a search for a step's saddles with the learned potential PET-MAD (75 atoms): 748 s on 16 vCPUs (AMD EPYC).", "rev-vdW-DF2 search for a saddle and its ends in our DFT code, with the learned potential PET-MAD choosing the steps, 2 runs (75 atoms): 328 to 678 s each on 16 vCPUs (AMD EPYC).", "rev-vdW-DF2 relaxation of a slab in our DFT code (64 atoms): 21 s on 16 vCPUs (AMD EPYC).", "rev-vdW-DF2 single point on a slab in our DFT code, with a search for lower electronic states, 3 runs (64 to 75 atoms): 12 to 357 s each on 16 vCPUs (AMD EPYC, Intel Xeon).", "r²SCAN+rVV10 single point on a slab in our DFT code, with a search for lower electronic states, 2 runs (64 to 75 atoms): 72 to 157 s each on 16 vCPUs (AMD EPYC, Intel Xeon).", "optB88-vdW single point on a slab in our DFT code, with a search for lower electronic states, 2 runs (64 to 75 atoms): 21 to 50 s each on 16 vCPUs (AMD EPYC, Intel Xeon).", "RPBE single point on a slab in our DFT code, with a search for lower electronic states, 2 runs (64 to 75 atoms): 18 to 54 s each on 16 vCPUs (AMD EPYC, Intel Xeon).", "searches for saddles and their ends with a learned potential, and not DFT (75 atoms): 21 s on one shared H100.", "rev-vdW-DF2 force constants of an adsorbate by finite differences in our DFT code, 2 runs (75 atoms): 398 to 449 s each on 16 vCPUs (AMD EPYC, Intel Xeon)."]}